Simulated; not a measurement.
{"formula": "TlSmSe2", "space_group": "R-3m", "property": "Seebeck coefficient against doping and temperature", "of": {"carriers": "electrons"}, "method": {"name": "Boltzmann equation at a constant relaxation time, on HSE06's bands without spin–orbit coupling, as our own script fitted them to its levels and r²SCAN's", "program": "Our DFT code and BoltzTraP2 26.3.1", "known_error": "In our only tests with gaps over 1 eV in r²SCAN, on three oxides and TiCoSb, whose gaps reach 2.2 eV, it fell short of all 14 measured coefficients, typically by a third. Those tests were with spin–orbit coupling."}, "notes": ["Each mass is that of one parabolic band with as many electrons and the same conductivity or Seebeck coefficient.", "While one sign of carrier conducts, the coefficient depends on how the relaxation time changes with energy, and not on its length. The second set of values has scattering in proportion to the density of states, which in doped crystals missed measurements by more, nearly always falling short, and sometimes had the wrong sign.", "The highest power factor is sought among the dopings of 10¹⁷ to 10²¹ per cm³ that give the coefficient the carriers' own sign, and leave the Fermi level within 0.5 eV of the gap.", "Doping only moves the Fermi level in the static crystal's bands, which is crude at 10²¹ per cm³. Phonon drag and polarons are left out, and whether the crystal can be so doped or so heated isn't calculated.", "The remaining notes are on the crystal's structure and ground state.", "Sm is calculated as trivalent, with its 4f electrons held in the core, so their moment and levels are left out. Its PAW file is pslibrary's, regenerated with an added f projector that was set by agreement with VASP.", "Sm's empty 4f level may really lie below the conduction band, and narrow the gap.", "The gap in r²SCAN+rVV10 is typically 20 to 30% too narrow, by our tests.", "The ground state's values with spin–orbit coupling are our DFT code's without it, plus the changes that VASP finds in r²SCAN, since our DFT code can't add it with our PAW files that hold 4f electrons in the core."], "caution": "Some of these results are doubtful; see the notes after them.", "structure": {"cell": {"a": 4.217, "c": 23.036}, "sites": [["Tl", "3a", 0, 0, 0], ["Sm", "3b", 0, 0, 0.5], ["Se", "6c", 0, 0, 0.2369]], "relaxed_in": "r²SCAN+rVV10", "starting_structure": "a calculated one from the Materials Project"}, "values": {"net_doping_per_cm3": [1e+18, 1e+19, 1e+20, 1e+21], "seebeck_coefficient_microvolt_per_K": {"300 K": [-610, -412, -221, -69], "600 K": [-695, -497, -301, -118], "900 K": [-741, -542, -345, -156]}, "seebeck_coefficient_with_scattering_by_density_of_states_microvolt_per_K": {"300 K": [-558, -361, -174, -59], "600 K": [-656, -458, -264, -100], "900 K": [-705, -508, -312, -128]}, "seebeck_coefficient_by_axis_microvolt_per_K": {"a": {"300 K": [-612, -414, -224, -70], "600 K": [-698, -499, -303, -119], "900 K": [-741, -543, -346, -155]}, "c": {"300 K": [-575, -377, -182, -18], "600 K": [-641, -443, -246, -75], "900 K": [-719, -521, -327, -188]}}, "conductivity_over_relaxation_time_1e18_per_ohm_m_s": {"300 K": [0.042, 0.42, 4.2, 38], "600 K": [0.04, 0.39, 3.9, 37], "900 K": [0.037, 0.37, 3.7, 35]}, "conductivity_over_relaxation_time_by_axis_1e18_per_ohm_m_s": {"a": {"300 K": [0.06, 0.6, 5.9, 56], "600 K": [0.057, 0.57, 5.7, 54], "900 K": [0.054, 0.54, 5.4, 52]}, "c": {"300 K": [0.007, 0.069, 0.64, 2.8], "600 K": [0.0045, 0.045, 0.42, 2.5], "900 K": [0.0035, 0.034, 0.33, 2.6]}}, "undoped_seebeck_coefficient_microvolt_per_K": {"900 K": 352}, "undoped_seebeck_coefficient_with_scattering_by_density_of_states_microvolt_per_K": {"900 K": 900}, "undoped_seebeck_coefficient_by_axis_microvolt_per_K": {"a": {"900 K": -5}, "c": {"900 K": 941}}, "undoped_conductivity_over_relaxation_time_1e18_per_ohm_m_s": {"900 K": 0.00031}, "undoped_conductivity_over_relaxation_time_by_axis_1e18_per_ohm_m_s": {"a": {"900 K": 0.00029}, "c": {"900 K": 0.00035}}, "undoped_carriers_of_each_sign_per_cm3": {"900 K": 2300000000000000.0}, "fermi_level_above_the_conduction_band_bottom_eV": {"300 K": [-0.12, -0.06, 0.01, 0.14], "600 K": [-0.29, -0.17, -0.05, 0.12], "900 K": [-0.49, -0.31, -0.12, 0.1]}, "conductivity_mass_in_electron_masses": {"300 K": [0.67, 0.67, 0.68, 0.74], "600 K": [0.71, 0.71, 0.72, 0.76], "900 K": [0.75, 0.75, 0.76, 0.8]}, "seebeck_mass_in_electron_masses": {"300 K": [2.5, 2.5, 2.5, 2.4], "600 K": [2.4, 2.4, 2.4, 2.2], "900 K": [2.3, 2.3, 2.3, 2.1]}, "highest_power_factor_over_relaxation_time_1e10_W_per_m_K2_s": {"300 K": 25, "600 K": 55, "900 K": 86}, "doping_at_that_power_factor_per_cm3": {"300 K": 3e+20, "600 K": 6e+20, "900 K": 9e+20}, "seebeck_coefficient_at_that_power_factor_microvolt_per_K": {"300 K": -138, "600 K": -158, "900 K": -161}, "gap_of_these_bands_eV": 1.66}, "ground_state": {"method": "r²SCAN+rVV10", "program": "our DFT code", "energy_above_hull_meV_per_atom": 0, "magnetic_order_without_4f_moments": "none"}, "notes_on_the_results": {"notes": ["The bands are r²SCAN's, corrected by a fit to HSE06's own levels at 58 k-points. Near the edges the fit misses a point that is left out of it by about 2 meV, on average.", "The bands have a gap of 1.66 eV, against a gap of 1.39 eV in r²SCAN. The 4f electrons of Sm are held in the core. That leaves out their moments, which would scatter the carriers, and their levels, which may lie in the gap and trap them.", "Within 0.3 eV of their bottom, the conduction bands have minima at the zone-boundary point k = (0, 0.5, 1) (3 valleys). Here k is in the reciprocal axes of the conventional cell. Valleys with a barrier of under 15 meV between them count as one. Where two bands cross, the interpolation can make the crossing look like a valley.", "These bands leave out spin–orbit coupling, which our DFT code can't give with the PAW files that we made to hold 4f in the core. It would change the coefficient wherever it splits or moves a band's edge. In VASP's r²SCAN, the bands have a gap of 1.36 eV with it, and a gap of 1.40 eV without.", "The sums count the calculated bands' states within 1.2 eV of the band edges, with BoltzTraP2's limit on the Fermi function's argument (fd._FD_XMAX) set to 60. For the second set, our script finds the mean squared velocity at each energy in bins of 0.005 meV, on up to eight randomly shifted k-meshes.", "BoltzTraP2 interpolated the bands from 421 k-points that symmetry leaves distinct, and misses further points near the edges by about 1 meV. As a check, the sums were repeated with those further points in the interpolation, with other random shifts. That changes the given tables of Seebeck coefficients and conductivities by 1% or less, with a coefficient's size taken as at least 86 μV/K and at most 500.", "The undoped values hang on the gap, and the coefficient above all on the assumption that electrons and holes have the same relaxation time. At 900 K they hold only for a perfect crystal, since a real one's defects can outnumber so few carriers. At 300 and 600 K so few carriers cross the gap that they aren't given.", "The values without an axis are for grains of all orientations side by side. It can conduct under 5% as well along c as it does at best, so the coefficient there is of little use."]}, "run_times": {"this_property": ["Our DFT code, r²SCAN single point, 2 runs (4 atoms): 6 s (100 k-points) and 11 s (392 k-points) on 4 vCPUs (Intel Xeon).", "Our DFT code, r²SCAN single point with band energies, 8 runs (4 atoms, 100 k-points): from 6 s (bands at 10 k-points) to 25 s (bands at 257 k-points) on 4 vCPUs (Intel Xeon), summing to 85 s.", "Gaussian-process model of a hybrid's correction to the bands, 3 runs: 2 to 3 s each on 4 vCPUs (AMD EPYC), summing to 7 s.", "Our DFT code, HSE06 single point with band energies, 2 runs (4 atoms, 64 k-points, light settings): 72 s (bands at 20 k-points) and 99 s (bands at 28 k-points) on 16 vCPUs (AMD EPYC).", "BoltzTraP2, band interpolation and Boltzmann transport, 2 runs (4 atoms, 4 bands): 11 s (421 irreducible k-points) and 15 s (461 irreducible k-points) on 4 vCPUs (AMD EPYC).", "BoltzTraP2, band interpolation and search for valleys (4 atoms, 4 bands, 421 irreducible k-points): 5 s on 4 vCPUs (AMD EPYC).", "Together these used 55 vCPU-minutes."]}}